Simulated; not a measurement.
{"material": "amorphous SiO₂/largely crystalline HfO₂ with an oxide layer of 75% Ti and 25% Lu", "family": "dipole layers between amorphous silica and largely crystalline hafnia", "design": {"dopant": "Ti", "codopant": "Lu", "share": 25}, "added_cations_1e14_per_cm2": {"Lu": 1.81, "Ti": 5.44}, "method": "Learned potentials made this structure. NEP89 quenched the two films, and PET-MAD relaxed them, and then, with every mass set to 25 u, melted the middle of the stack at 5000 K, held it at 3200 K for 4.5 ps, cooled it to 1400 K in 9 ps and then to 100 K, and relaxed it. r²SCAN at 500 eV (PAW, Γ point, dipole correction) then relaxed it for up to 12 steps, towards 0.12 eV/Å. Atoms tagged 0 stayed where the potentials put them, and those tagged 2 moved as one body. The undoped stacks' and crystalline oxides' values were calculated beforehand in the DFT code, with the same PAW files. A threshold shift is the vacuum step of a blank, which is the same stack with a layer of HfO₂, less this stack's.", "check_against_measurements": "This method missed its check: for six elements, differences between mean shifts were 0.32 V off, where 0.25 was allowed and predicting no change gives 0.44. That supports a large change's direction, and not its size. The other quantities are unchecked. No measured shift was compared for Lu. Measured with Ti alone, in other stacks: about +0.25 V for 1 nm of its oxide (Maeng et al., Applied Physics Letters 96, 082905, 2010).", "limits": "There is no silicon channel, gate metal or fixed charge, and the layer was put at the interface by hand. The potentials have no explicit long-range electrostatics. PET-MAD's energies favour large dipoles more than r²SCAN's do, so it probably exaggerates differences between layers. The slab's free faces can set its gap. The melt's height is fixed by an assumed volume for each oxide, which the added thickness mostly repeats.", "note": "This is one small glass. Its step scatters from glass to glass by 0.6 to 1.2 V, depending on the layer, so only the mean of many is a prediction. A state's shares are as the DFT code divides it among the atoms, and another division would give other shares.", "zero_of_the_shifts": "The blank only adds HfO₂ to HfO₂, which should shift nothing, yet its vacuum step lies 0.26 ± 0.05 V from that of the stack with no layer, for an unknown cause. So the zero of these shifts is unsure by about that much, and those from the blank were mostly more negative than the measured ones. This layer's mean shift is negative from the blank and positive from the stack with no layer, so the calculation doesn't show which way it moves a threshold.", "threshold_shift_of_all_cells_V": {"mean": -0.099, "standard_error": 0.064, "cells": 126, "mean_from_the_stack_with_no_layer": 0.167}, "r2SCAN": {"vacuum_step_hafnia_less_silica_eV": -2.166, "slab_gap_eV": 3.287, "highest_filled_state_shares": {"O": 0.9, "Si": 0.03, "Hf": 0.0, "Ti": 0.0, "Lu": 0.06}, "lowest_empty_state_shares": {"O": 0.21, "Si": 0.0, "Hf": 0.04, "Ti": 0.75, "Lu": 0.0}, "threshold_shift_V": 0.814, "largest_force_left_eV_per_angstrom": 0.099, "dopants": {"Lu": {"effective_coordination_number": 4.66, "oxygen_bond_angstrom": 2.159, "share_of_its_oxygens_on_Si": 0.4, "share_of_its_oxygens_on_Hf": 0.6}, "Ti": {"effective_coordination_number": 4.2, "oxygen_bond_angstrom": 1.844, "share_of_its_oxygens_on_Si": 0.26, "share_of_its_oxygens_on_Hf": 0.47}}, "Si_O_Si_bridges": 43, "oxygens_on_one_Si": 10, "O_O_bonds": 0}, "structure_from_the_learned_potentials": {"cell_angstrom": [10.5, 10.5, 29.0], "elements": "O O O O Si O O Si O Si O Si O O O O O Si Si O O Si Si Si O Si O O O Si O O O Si Si O O O Si O Si O O Si O Si O O Si O O O O O Si O O O O O O Si O Si Si O O O Si O O Si O O Hf O O O O O Hf O Hf Hf O O O Hf Hf O Hf Hf O O Hf Hf O O O O O O O O O Hf O O Hf Hf O O O O O O O Hf O O O Hf Hf Hf O Hf Hf O O O Hf O O O Hf O O O Hf O Hf O Hf O O O O Ti O O O Ti O O O O O O O Ti Ti Lu Ti Lu O Ti O", "tags": "11101010110011101010101001111111010100000111000000000001100111001111000111221212221211212222211111112212122121221211212111211122221221122111212211111111111111111111111", "positions_angstrom": [[2.586, 6.227, 11.443], [7.774, 8.055, 9.901], [9.72, 2.323, 12.094], [5.884, 2.443, 5.606], [0.457, 2.78, 11.15], [0.564, 1.267, 5.521], [7.014, 1.654, 12.19], [8.22, 1.629, 8.406], [8.851, 5.796, 9.056], [3.725, 5.474, 10.578], [4.979, 0.571, 7.371], [3.121, 4.092, 7.788], [5.899, 9.786, 12.105], [2.214, 10.012, 14.971], [9.818, 2.93, 16.87], [8.508, 2.124, 5.366], [8.843, 10.364, 11.611], [9.2, 8.319, 5.983], [1.489, 7.891, 9.175], [8.0, 7.351, 5.377], [5.662, 0.886, 9.978], [5.835, 0.018, 8.624], [2.756, 8.52, 14.656], [1.862, 1.843, 8.883], [3.276, 1.653, 5.737], [4.467, 7.771, 9.141], [8.38, 1.987, 9.954], [3.195, 4.98, 9.135], [0.995, 8.319, 10.792], [1.767, 7.517, 12.024], [0.153, 4.197, 10.439], [0.786, 6.427, 9.277], [7.012, 6.582, 7.654], [10.068, 5.652, 10.072], [3.934, 6.487, 6.275], [3.013, 8.317, 9.569], [9.583, 1.3, 7.602], [5.411, 6.386, 5.581], [4.66, 1.943, 6.555], [0.157, 7.94, 5.334], [6.974, 6.236, 6.053], [0.72, 1.837, 14.7], [3.17, 2.033, 9.824], [8.501, 1.404, 11.476], [1.915, 0.639, 7.791], [9.534, 1.0, 5.999], [1.792, 3.168, 7.92], [2.84, 7.321, 5.416], [8.152, 7.243, 8.614], [7.395, 0.229, 8.218], [2.162, 9.77, 5.53], [4.149, 7.168, 7.717], [7.429, 4.682, 5.734], [3.195, 5.057, 6.5], [1.643, 8.293, 5.913], [4.323, 1.541, 12.083], [4.877, 6.608, 10.233], [9.048, 9.944, 5.732], [7.467, 2.858, 7.648], [9.389, 6.162, 11.5], [4.155, 4.092, 11.331], [5.691, 0.783, 11.602], [4.41, 3.12, 7.645], [1.981, 0.748, 6.146], [3.399, 2.629, 11.326], [0.646, 1.704, 9.934], [5.479, 8.993, 8.965], [1.89, 2.843, 11.945], [7.337, 3.072, 6.04], [9.196, 7.953, 7.586], [1.437, 8.235, 7.51], [0.964, 0.413, 15.478], [7.097, 10.114, 14.941], [0.389, 5.923, 19.101], [2.22, 0.594, 23.238], [0.468, 6.992, 23.663], [2.233, 3.144, 18.212], [2.224, 9.84, 21.654], [8.962, 1.261, 18.688], [5.721, 9.848, 21.651], [9.219, 0.595, 23.236], [5.721, 7.321, 21.852], [9.343, 9.879, 19.431], [5.72, 0.598, 23.235], [1.206, 4.524, 15.558], [7.573, 3.514, 19.997], [5.72, 2.071, 21.845], [0.457, 2.088, 18.346], [7.472, 8.434, 22.134], [7.471, 4.552, 23.608], [5.72, 5.847, 23.239], [0.472, 3.18, 22.136], [3.972, 4.551, 23.611], [3.926, 5.987, 19.855], [8.7, 8.764, 15.517], [2.161, 4.75, 19.461], [5.092, 0.751, 16.074], [4.08, 3.456, 19.913], [4.003, 8.717, 20.049], [2.331, 8.587, 18.03], [0.47, 4.55, 23.608], [9.221, 7.316, 21.842], [0.373, 3.514, 19.955], [7.474, 6.994, 23.661], [3.929, 3.888, 16.376], [7.471, 3.184, 22.134], [2.22, 7.313, 21.848], [6.14, 1.318, 18.61], [3.969, 8.432, 22.138], [9.093, 5.1, 19.687], [7.471, 9.802, 23.609], [0.469, 9.8, 23.605], [7.492, 6.188, 19.921], [2.221, 2.063, 21.847], [7.435, 9.273, 19.864], [9.468, 4.566, 14.074], [3.968, 6.993, 23.666], [5.827, 5.02, 19.595], [9.222, 2.066, 21.847], [9.285, 6.872, 16.159], [7.393, 2.283, 16.019], [3.986, 7.398, 18.417], [3.97, 3.184, 22.136], [5.622, 10.135, 19.513], [2.606, 5.95, 17.695], [2.192, 9.888, 19.542], [2.22, 5.844, 23.24], [5.72, 4.599, 21.653], [3.97, 1.743, 23.662], [3.972, 9.801, 23.612], [4.256, 2.463, 18.135], [7.469, 1.745, 23.66], [9.218, 9.844, 21.651], [5.414, 2.766, 14.14], [7.67, 2.652, 17.987], [9.221, 4.593, 21.65], [0.47, 1.741, 23.666], [0.644, 0.632, 19.712], [7.393, 6.15, 16.765], [3.686, 0.718, 19.133], [9.22, 5.846, 23.234], [8.346, 4.693, 17.839], [0.471, 8.429, 22.134], [2.223, 4.592, 21.655], [2.722, 8.361, 13.033], [10.162, 10.007, 15.187], [6.944, 8.081, 16.329], [2.675, 5.437, 15.822], [1.217, 0.732, 17.056], [5.673, 6.353, 17.938], [4.319, 8.497, 15.166], [5.589, 9.398, 16.033], [0.718, 6.899, 13.129], [0.441, 8.622, 19.977], [5.173, 9.091, 17.841], [3.821, 5.47, 14.402], [9.485, 8.98, 17.648], [8.504, 7.753, 13.673], [6.623, 5.214, 15.294], [9.577, 6.241, 13.292], [6.364, 1.403, 14.92], [7.684, 8.727, 11.824], [5.081, 4.29, 14.986], [0.555, 7.449, 17.568], [5.86, 3.721, 18.024], [10.368, 3.38, 15.178], [2.023, 7.322, 15.54]]}, "structure_after_r2SCAN": {"cell_angstrom": [10.5, 10.5, 29.0], "elements": "O O O O Si O O Si O Si O Si O O O O O Si Si O O Si Si Si O Si O O O Si O O O Si Si O O O Si O Si O O Si O Si O O Si O O O O O Si O O O O O O Si O Si Si O O O Si O O Si O O Hf O O O O O Hf O Hf Hf O O O Hf Hf O Hf Hf O O Hf Hf O O O O O O O O O Hf O O Hf Hf O O O O O O O Hf O O O Hf Hf Hf O Hf Hf O O O Hf O O O Hf O O O Hf O Hf O Hf O O O O Ti O O O Ti O O O O O O O Ti Ti Lu Ti Lu O Ti O", "tags": "11101010110011101010101001111111010100000111000000000001100111001111000111221212221211212222211111112212122121221211212111211122221221122111212211111111111111111111111", "positions_angstrom": [[2.616, 6.383, 11.414], [7.721, 8.097, 9.845], [9.732, 2.348, 12.098], [5.884, 2.443, 5.606], [0.453, 2.848, 11.136], [0.564, 1.267, 5.521], [7.043, 1.713, 12.173], [8.22, 1.629, 8.406], [8.86, 5.839, 9.13], [3.709, 5.533, 10.558], [4.979, 0.571, 7.371], [3.121, 4.092, 7.788], [5.88, 9.872, 12.117], [2.831, 10.523, 14.684], [10.244, 3.429, 16.514], [8.508, 2.124, 5.366], [8.835, 10.413, 11.498], [9.2, 8.319, 5.983], [1.515, 7.945, 9.141], [8.0, 7.351, 5.377], [5.663, 0.92, 9.966], [5.835, 0.018, 8.624], [3.265, 9.012, 14.279], [1.862, 1.843, 8.883], [3.276, 1.653, 5.737], [4.497, 7.772, 9.126], [8.373, 2.061, 9.935], [3.168, 4.993, 9.134], [1.027, 8.504, 10.68], [1.93, 7.803, 11.887], [0.118, 4.281, 10.496], [0.828, 6.48, 9.286], [7.012, 6.582, 7.654], [10.114, 5.759, 10.111], [3.934, 6.487, 6.275], [3.052, 8.329, 9.553], [9.583, 1.3, 7.602], [5.411, 6.386, 5.581], [4.66, 1.943, 6.555], [0.157, 7.94, 5.334], [6.974, 6.236, 6.053], [1.338, 2.314, 14.512], [3.164, 2.028, 9.843], [8.532, 1.454, 11.426], [1.915, 0.639, 7.791], [9.534, 1.0, 5.999], [1.792, 3.168, 7.92], [2.84, 7.321, 5.416], [8.152, 7.243, 8.614], [7.395, 0.229, 8.218], [2.162, 9.77, 5.53], [4.149, 7.168, 7.717], [7.429, 4.682, 5.734], [3.195, 5.057, 6.5], [1.643, 8.293, 5.913], [4.358, 1.652, 12.106], [4.909, 6.611, 10.208], [9.048, 9.944, 5.732], [7.467, 2.858, 7.648], [9.577, 6.442, 11.514], [4.122, 4.163, 11.331], [5.676, 0.848, 11.581], [4.41, 3.12, 7.645], [1.981, 0.748, 6.146], [3.395, 2.695, 11.316], [0.628, 1.771, 9.922], [5.485, 9.005, 8.965], [1.887, 2.921, 11.915], [7.337, 3.072, 6.04], [9.196, 7.953, 7.586], [1.437, 8.235, 7.51], [1.569, 0.878, 15.24], [7.648, 10.697, 14.563], [0.842, 6.573, 18.637], [2.662, 1.314, 22.778], [0.909, 7.713, 23.202], [2.663, 3.772, 17.812], [2.665, 10.561, 21.194], [9.379, 1.866, 18.289], [6.163, 10.568, 21.19], [9.661, 1.315, 22.776], [6.162, 8.041, 21.391], [9.769, 10.5, 18.994], [6.162, 1.318, 22.775], [1.619, 5.114, 15.219], [8.018, 4.189, 19.542], [6.162, 2.791, 21.385], [0.912, 2.698, 18.011], [7.913, 9.155, 21.674], [7.913, 5.273, 23.147], [6.162, 6.568, 22.779], [0.914, 3.9, 21.676], [4.413, 5.272, 23.151], [4.373, 6.681, 19.436], [9.177, 9.376, 15.147], [2.606, 5.419, 19.013], [5.525, 1.261, 15.429], [4.534, 4.156, 19.463], [4.432, 9.407, 19.58], [2.763, 9.178, 17.589], [0.912, 5.27, 23.147], [9.663, 8.036, 21.381], [0.794, 4.185, 19.51], [7.915, 7.715, 23.201], [4.375, 4.433, 15.953], [7.913, 3.905, 21.673], [2.662, 8.034, 21.388], [6.557, 1.954, 18.092], [4.411, 9.153, 21.678], [9.54, 5.745, 19.206], [7.912, 10.523, 23.149], [0.911, 10.52, 23.145], [7.953, 6.865, 19.358], [2.662, 2.784, 21.386], [7.858, 9.923, 19.429], [9.802, 4.861, 13.849], [4.41, 7.713, 23.206], [6.266, 5.69, 19.131], [9.663, 2.787, 21.387], [9.773, 7.403, 15.7], [7.771, 2.87, 15.563], [4.424, 8.051, 17.968], [4.412, 3.904, 21.676], [6.044, 10.788, 19.038], [3.097, 6.522, 17.276], [2.607, 10.561, 19.03], [2.662, 6.564, 22.78], [6.162, 5.319, 21.192], [4.411, 2.464, 23.202], [4.413, 10.522, 23.151], [4.701, 3.13, 17.725], [7.911, 2.465, 23.2], [9.66, 10.564, 21.191], [5.875, 3.432, 13.669], [8.121, 3.263, 17.512], [9.663, 5.313, 21.19], [0.912, 2.462, 23.205], [1.057, 1.3, 19.39], [7.846, 6.772, 16.368], [4.139, 1.392, 18.717], [9.662, 6.566, 22.774], [8.828, 5.284, 17.363], [0.913, 9.15, 21.673], [2.664, 5.312, 21.195], [2.991, 8.755, 12.689], [10.796, 10.447, 14.889], [7.464, 8.725, 16.048], [3.137, 5.971, 15.43], [1.764, 1.195, 16.85], [6.08, 6.978, 17.465], [4.854, 8.931, 14.715], [6.079, 9.962, 15.556], [0.94, 7.342, 13.106], [0.897, 9.297, 19.536], [5.585, 9.752, 17.366], [4.29, 6.045, 14.014], [9.911, 9.537, 17.238], [8.73, 8.16, 13.513], [7.099, 5.87, 14.862], [9.826, 6.64, 13.297], [6.817, 1.989, 14.373], [7.652, 8.787, 11.75], [5.57, 4.889, 14.596], [1.018, 8.034, 17.059], [6.322, 4.377, 17.579], [10.884, 3.839, 14.87], [2.525, 7.863, 15.2]]}, "run_times": ["melt and quench of 2 cells with the learned potential PET-MAD, 64 runs (167 atoms): 2,076 to 5,847 s each on 4 vCPUs (AMD EPYC, Intel Xeon).", "r²SCAN relaxation, 128 runs (167 atoms): 122 to 1,165 s each on 16 vCPUs (AMD EPYC, Intel Xeon).", "HSE06 single point, 4 runs (167 atoms): 754 to 1,381 s each on 16 vCPUs (Intel Xeon)."]}